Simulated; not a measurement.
{"formula": "Y4NiPd3", "space_group": "Pm", "property": "optical response and colour of a metal", "method": {"name": "r²SCAN", "program": "dft", "known_error": "In our tests on 21 metals, its reflectance near 633 nm missed the measured one by 4 percentage points in the median, but by 19 to 28 in copper, TiN and AuAl₂, and in an earlier test by 38 in VN."}, "notes": ["The spectrum is that of independent particles, without local fields or spin–orbit coupling. The free electrons' damping isn't calculated, but taken as 0.1 eV. The transitions between bands are smeared by 0.1 eV, and their lifetimes, which would smooth peaks and dips, are left out.", "A reflectance is a flat surface's at normal incidence, and the colour is that of its mirror reflection in daylight. They and ε are means over polarisations. The film is free-standing and has that mean ε, and the sunlight is AM1.5G. The sphere is far smaller than the wavelength, and a value for a range is a mean over photon energy.", "The lowest plasmon is taken as the first energy at which ε₁ rises through zero with an ε₂ under 2, or under 5 if that zero is sharp. The strongest peak of energy loss can lie far higher. Over 8 eV ε₁ often grazes zero, so the plasmon can be many eV wide, and another zero could have counted. Its energy hasn't been tested against measurement."], "structure": {"cell": {"a": 5.511, "b": 4.501, "c": 7.009, "beta": 90.49}, "sites": [["Y", "1a", 0, 0, 0], ["Y", "1a", 0.2241, 0, 0.5065], ["Y", "1b", 0.5058, 0.5, 0.1309], ["Y", "1b", 0.7191, 0.5, 0.6431], ["Ni", "1a", 0.5043, 0, 0.8578], ["Pd", "1a", 0.7116, 0, 0.3634], ["Pd", "1b", 0.0148, 0.5, 0.2805], ["Pd", "1b", 0.2215, 0.5, 0.7827]], "relaxed_in": "r²SCAN", "starting_structure": "a calculated one from the Open Quantum Materials Database"}, "values": {"unscreened_plasma_energy_of_free_electrons_eV": 3.65, "least_unscreened_plasma_energy_over_polarisations_eV": 2.99, "polarisation_of_plasmon_and_onset": "in the direction in which the crystal conducts best", "lowest_plasmon_eV": 11.4, "interband_onset_eV": null, "reflectance_percent": {"450 nm": 47, "550 nm": 52, "633 nm": 53, "650 nm": 54}, "permittivity_at_633_nm": {"ε1": -2.2, "ε2": 16}, "interband_ε2": {"0.5 eV": 45, "0.75 eV": 47, "1 eV": 33, "1.25 eV": 25, "1.5 eV": 21, "2 eV": 16, "3 eV": 9.4, "5 eV": 6.8}, "plasmonic_quality_−ε1/ε2_at_633_nm": 0.13, "colour_CIELAB": {"L*": 77, "a*": -1, "b*": 5, "C*": 5}, "sunlight_absorbed_by_an_opaque_piece_percent": 42, "daylight_through_a_10_nm_film_percent": 29, "width_of_hyperbolic_range_eV": 0.0, "absorption_of_a_small_sphere_in_water_um2_per_um3": {"400 to 700 nm": 21, "700 to 1350 nm": 6.2}, "mean_interband_ε2_from_800_to_2500_nm": 34}, "ground_state": {"method": "r²SCAN", "program": "dft", "energy_above_hull_meV_per_atom": 11, "magnetic_order": "none"}, "notes_on_the_results": {"notes": ["The free electrons' plasma energy is 3.65 eV (4.1 along b, 3.7 nearly perpendicular to the ab plane and 3.0 at 3° from a). The plasmon is given for light polarised in the direction in which the crystal conducts best. That polarisation's ε₁ first rises through zero at 2.88 eV, but with an ε₂ of 8.2 that is too damped to count as a plasmon. The lowest zero that is sharp, or has little loss, is the plasmon at 11.40 eV.", "For light polarised in the direction in which the crystal conducts best, the ε₂ of the transitions between bands is already over 1 at 0.3 eV, the lowest energy that is looked at, so no onset is given. A clear window, in which it stays under 1 just above the plasmon, is looked for only where the plasmon lies under 5 eV.", "At 633 nm, by axis, ε is −5.3 + 17i at 4° from c, −1.5 + 12i along b and 0.16 + 20i nearly perpendicular to the bc plane. Depending on the polarisation, the reflectance runs from 48 to 58%, a contrast of 10 points.", "The absorption of a small sphere of it in water has no strong, clear peak between 0.5 and 5 eV, but rises to 72 μm² per μm³ by 5 eV. The sphere's plasmon needs ε₁ near −3.5 and a small ε₂.", "From 2.89 eV to 3.56 eV, ε₁ is negative for one polarisation and positive for another, and that is the widest of several such stretches. But to count as hyperbolic it has to be larger in size than ε₂ in both, and no such range is 0.05 eV wide. Within that stretch it comes nearest at 3.16 eV, where ε is −2.0 + 9.3i at 6° from c and 1.4 + 9.0i along b."]}, "run_times": {"this_property": ["r²SCAN single point with independent-particle optics (8 atoms, 320 k-points, 90 empty bands, k·p interpolation between the k-points): 29 min on 16 vCPUs (AMD EPYC)."]}}